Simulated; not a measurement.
{"formula": "Mg8RuGa2", "space_group": "C2/m", "property": "orbital make-up of the electronic states", "method": {"name": "r²SCAN, with Löwdin's projections of the states", "program": "our DFT code", "known_error": "In our tests on 61 crystals, our DFT code and VASP agreed within 0.05 eV on a centre and 1 point on a share nine times in ten, but another choice of orbitals often changes a share by 10 to 60% of itself, and typically moves a centre by 0.1 eV, or by 0.3 for an early metal's d and 0.7 for a metal's p."}, "notes": ["Our DFT code projects the states on free atoms' orbitals, made orthogonal by Löwdin's method, and our own script averages over energy, so counts and shares are approximate.", "A shell's centre is the mean energy of the middle 80% of its filled states, over all its element's atoms, and its marks are the means around their 10% and 90% points. Its count includes its share of the bonds, so a formally empty shell has one too.", "Energies are from the Fermi level, and states are counted down to −12 eV, or −17 for Ga 4s and Ga 4p. A shell may have gaps between its marks, so its centre is a mean and needn't be a level. Weight in a distant band can pull a mark far out, and the centre too.", "Densities of states are of both spins, and are converged to about 5%, except beside narrow peaks and in dips. Those at the Fermi level are averaged over about 0.1 eV, so beside a steep edge they take in its tail.", "The rest of the states lies in shells that aren't named, such as most elements' outer s, or in no orbital, as between the atoms. Most metals' empty p shells aren't projected on, so their neighbours' counts and shares take in part of that weight."], "values": {"filled_shells": {"Ru 4d": {"electrons_per_atom": 8.3, "centre_eV": -1.41, "lower_mark_eV": -2.6, "upper_mark_eV": -0.5}, "Ga 4s": {"electrons_per_atom": 1.7, "centre_eV": -6.28, "lower_mark_eV": -8.1, "upper_mark_eV": -2.4}, "Ga 4p": {"electrons_per_atom": 3.7, "centre_eV": -2.35, "lower_mark_eV": -4.7, "upper_mark_eV": -0.4}}, "states_at_the_fermi_level_per_eV_per_atom": 0.39, "mean_states_per_eV_per_atom_in_ranges_from_the_fermi_level": {"−1.5 to 0 eV": 0.6, "−0.3 to 0 eV": 0.42, "0 to 0.3 eV": 0.36, "0 to 1.5 eV": 0.31}, "shares_at_the_fermi_level_percent": {"Ga 4p": 40, "Ru 4d": 21, "Ga 4s": 2, "the rest": 38}, "states_at_the_fermi_level_per_eV_per_atom_of_its_element": {"Ru 4d": 0.89, "Ga 4s": 0.036, "Ga 4p": 0.85}}, "structure": {"cell": {"a": 15.221, "b": 4.522, "c": 6.805, "beta": 114.22}, "sites": [["Mg", "4i", 0.1059, 0, 0.4277], ["Mg", "4i", 0.1595, 0, 0.9184], ["Mg", "4i", 0.3243, 0, 0.7625], ["Mg", "4i", 0.479, 0, 0.2124], ["Ru", "2a", 0, 0, 0], ["Ga", "4i", 0.3129, 0, 0.3249]], "relaxed_in": "r²SCAN", "starting_structure": "a calculated one from the Alexandria database"}, "ground_state": {"method": "r²SCAN", "program": "our DFT code", "energy_above_hull_meV_per_atom": 58, "magnetic_order": "none"}, "notes_on_the_results": {"notes": ["Within 1.5 eV of the Fermi level the density of states, per eV and atom and averaged over about 0.1 eV, is highest (0.86) at the lower end of that range. Within 1.5 eV of the Fermi level it is lowest (0.25) at +0.65 eV."]}, "run_times": {"this_property": ["Our DFT code, r²SCAN single point with density of states (11 atoms, 384 k-points, 2,475-point k-mesh for the density of states): 53 s on 16 vCPUs (AMD EPYC)."]}}